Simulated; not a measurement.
{"formula": "Ta6NbCo6", "space_group": "R-3m", "property": "Bader charges", "method": {"name": "r²SCAN, with Bader's analysis of the density", "program": "our DFT code", "known_error": "In our tests on over 100 crystals, our DFT code's and VASP's mean charges of an element differed by 0.01 e in the median, and by about 0.3 e at most, in perchlorates, where our DFT code's match a calculation with all the electrons."}, "notes": ["Sites are numbered by element in the order of the structure's list, and are given only where an element's atoms differ by 0.05 e or more.", "A Bader charge is not an oxidation state: in a salt it's usually smaller, and in an alloy it also counts how the atoms share the space.", "Our own script averages the atoms' charges, and gives any maximum of the density on a bond between two like atoms of a non-metal or metalloid to those atoms.", "Electrons between the atoms, as in an electride, count as an atom's unless the density has a maximum there.", "The values leave out spin–orbit coupling.", "The remaining notes are on the crystal's structure and ground state.", "r²SCAN puts the magnetic metals Cr, Fe and Co too low in energy beside many of their compounds, so one that has been made can seem unstable, most of all where that element is among its competing phases."], "caution": "The crystal's structure or ground state is in some doubt; see the notes after the results.", "values": {"mean_charges_e": {"Ta": 0.69, "Nb": 0.53, "Co": -0.77}, "charges_of_unlike_sites_e": {"Ta1": 0.73, "Ta2": 0.67, "Ta3": 0.66}, "mean_basin_volumes_Å3": {"Ta": 15.3, "Nb": 14.0, "Co": 13.1}}, "structure": {"cell": {"a": 4.94, "c": 26.16}, "sites": [["Ta", "6c", 0, 0, 0.1655], ["Ta", "6c", 0, 0, 0.3458], ["Ta", "6c", 0, 0, 0.4501], ["Nb", "3a", 0, 0, 0], ["Co", "18h", 0.1627, 0.8373, 0.745]], "relaxed_in": "r²SCAN", "starting_structure": "a calculated one from the Open Quantum Materials Database"}, "ground_state": {"method": "r²SCAN", "program": "our DFT code", "energy_above_hull_meV_per_atom": 60, "magnetic_order": "ferrimagnetic", "kind_of_order_is_decided_in_this_method": false}, "notes_on_the_results": {"notes": ["The remaining notes are on the crystal's structure and ground state.", "The magnetic order is undecided, since the lowest states are too close to rank with confidence. DFT often gives a metal weak moments that the real one lacks, so this one's may not be real.", "In its magnetic order, a distortion strains the crystal by up to 0.7%, which is averaged out in the structure that is given."]}, "run_times": {"this_property": ["Our DFT code, r²SCAN single point with Bader charges (13 atoms, 500 k-points, spin-polarised): 2.3 min on 16 vCPUs (AMD EPYC)."]}}